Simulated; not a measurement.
{"formula": "Rb3Ca(PO4)2", "space_group": "C2/m", "property": "relaxed structure and formation energy", "method": {"name": "r²SCAN", "program": "dft", "known_error": "On oxides and halides in our tests, it missed measured formation enthalpies by 0.07 eV per atom and volumes by 1% on average. Its competing phases and elements may have used any of our builds. Put on one zero, their energies agreed within 0.13 meV per atom in nine of ten, but about one magnetic run in fifty ended in another state."}, "notes": ["A learned potential took the relaxation's first steps, and DFT finished it. No distortion of lower symmetry was looked for, except any that an order of spins or orbitals brings, so the crystal may be unstable against one.", "The hull is built from a list of measured and predicted phases of these elements, in the same method. Most of those were relaxed by a learned potential and then loosely by DFT, which in a few left the potential's cell as it was.", "A label such as Rb1 counts that element's sites, in the structure's order.", "The formation energy is relative to bcc Rb, fcc Ca, black P (measured enthalpies usually start from red P or else from white P, which lies higher) and O₂ molecules.", "Our list of phases has no other structure of this formula, so none was compared.", "By the formula's charges, its anions' p bands have holes, which r²SCAN tends to spread too far. A real crystal would probably trap those, on single anions or between two, and so have a wider gap.", "r²SCAN can choose the wrong magnetic order, or give one to a crystal that really has none."], "caution": "Some of these results are doubtful; see the notes after them.", "structure": {"cell": {"a": 10.16, "b": 5.801, "c": 7.691, "beta": 95.05}, "sites": [["Rb", "2a", 0, 0, 0], ["Rb", "4i", 0.3264, 0, 0.2947], ["Ca", "2c", 0, 0, 0.5], ["P", "4i", 0.3472, 0, 0.74], ["O", "4i", 0.1966, 0, 0.6899], ["O", "4i", 0.3642, 0, 0.9424], ["O", "8j", 0.0895, 0.2823, 0.3308]], "relaxed_in": "r²SCAN", "before_relaxation": {"source": "a calculated one from the Alexandria database", "space_group": "P-3m1", "cell": {"a": 5.902, "c": 7.912}, "sites": [["Rb", "1a", 0, 0, 0], ["Rb", "2d", "1/3", "2/3", 0.2855], ["Ca", "1b", 0, 0, 0.5], ["P", "2d", "1/3", "2/3", 0.7354], ["O", "2d", "1/3", "2/3", 0.931], ["O", "6i", 0.1893, 0.8107, 0.6709]]}}, "values": {"formation_energy_eV_per_atom": -2.528, "energy_above_hull_meV_per_atom": 30, "cohesive_energy_eV_per_atom": 4.94, "band_gap_eV": 0.22, "gap_is_direct": false, "least_direct_gap_eV": 0.26, "density_g_per_cm3": 3.58, "volume_Å3_per_atom": 16.13, "magnetic_order": "ferromagnetic", "kind_of_order_is_decided_in_this_method": false, "net_moment_μB_per_formula_unit": 1.0, "dimensions_of_bonding": 3, "is_polar": false, "nearest_neighbours_Å": {"P–O": 1.54, "Ca–O": 2.33, "Rb–O": 2.77}, "neighbours": {"Rb1": "10 O (4 at 3.09, 4 at 3.23 and 2 at 3.24 Å) [2 more O at 3.77 Å]", "Rb2": "9 O at 2.77 to 3.19 Å [1 more O at 3.42 Å]", "Ca": "6 O (4 at 2.33 and 2 at 2.37 Å) [CaO₆ octahedron]", "P": "4 O (3 at 1.54 and 1 at 1.55 Å)", "O1": "1 P at 1.54 Å, 1 Ca at 2.37 Å and 3 Rb (2 at 2.91 and 1 at 3.24 Å)", "O2": "1 P at 1.55 Å and 3 Rb (1 at 2.77 and 2 at 3.23 Å)", "O3": "1 P at 1.54 Å, 1 Ca at 2.33 Å and 4 Rb at 2.94 to 3.19 Å"}, "shortest_distances_of_other_pairs_Å": {"Rb–P": 3.35, "Rb–Ca": 3.68, "Rb–Rb": 3.85}, "lowest_mixture_of_other_formulas": [{"formula": "Rb2CaP2O7", "space_group": "P2_1/c", "share_of_atoms": 0.468, "formation_energy_eV_per_atom": -2.734, "structure_is_from": "OQMD"}, {"formula": "Rb3PO4", "space_group": "Pnma", "share_of_atoms": 0.364, "formation_energy_eV_per_atom": -2.357, "structure_is_from": "the Materials Project"}, {"formula": "Ca10(O2)(PO4)6", "space_group": "P-3", "share_of_atoms": 0.136, "formation_energy_eV_per_atom": -3.092, "structure_is_by_analogy": true}, {"formula": "O2", "space_group": "C2/m", "share_of_atoms": 0.033, "formation_energy_eV_per_atom": -0.028, "structure_is_from": "the Materials Project"}], "energy_above_that_mixture_meV_per_atom": 30}, "notes_on_the_results": {"notes": ["The crystal's relaxation began in space group P-3m1 with 14 atoms in the primitive cell, and didn't keep that symmetry.", "Through its 6 O, Ca shares corners with 6 P. Through its 4 O, P shares corners with 3 Ca. That count leaves out Rb.", "The magnetic order is undecided, since the lowest states are too close to rank with confidence.", "The gap depends on the order: in r²SCAN and on the same k-points, another state, with opposed spins and no net moment, has a gap that is 0.12 eV wider.", "The band gap is indirect, from Γ to the zone-boundary point k = (1, 0, −0.5). Both edges of the gap belong to the minority spin. The least direct gap within one spin lies at the zone-boundary point k = (1, 0, −0.5). Here k is in the reciprocal axes of the conventional cell."]}, "run_times": {"relaxation_and_ground_state": ["The learned potential PET-MAD, first guess at the structure, which DFT may not use (14 atoms): 18 s on 4 vCPUs (AMD EPYC).", "r²SCAN single point, 4 runs (14 atoms): from 9 s (48 k-points, spin-polarised) to 26 s (144 k-points, spin-polarised, light settings) on 4 vCPUs (Intel Xeon), summing to 68 s.", "r²SCAN single point, 15 runs (spin-polarised): from 10 s (28 atoms, 72 k-points, light settings) to 96 s (56 atoms, 60 k-points, light settings) on 16 vCPUs, summing to 7.2 min.", "r²SCAN relaxation, 4 runs (spin-polarised): from 9 s (14 atoms, 240 k-points, 5 steps) to 2.9 min (28 atoms, 96 k-points, 13 steps) on 16 vCPUs, summing to 5.8 min.", "r²SCAN single point with band energies, 3 runs (14 atoms, 180 k-points, spin-polarised): from 15 s (bands at 8 k-points) to 31 s (bands at 170 k-points) on 16 vCPUs (Intel Xeon), summing to 64 s.", "Together these used 3.8 vCPU-hours."]}}